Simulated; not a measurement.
{"formula": "NaBr2Cl6", "space_group": "C2/c", "property": "Bader charges", "method": {"name": "r²SCAN+rVV10, with Bader's analysis of the density", "program": "our DFT code", "known_error": "In our tests on over 100 crystals, our DFT code's and VASP's mean charges of an element differed by 0.01 e in the median, and by about 0.3 e at most, in perchlorates, where our DFT code's match a calculation with all the electrons."}, "notes": ["Sites are numbered by element in the order of the structure's list, and are given only where an element's atoms differ by 0.05 e or more.", "A Bader charge is not an oxidation state: in a salt it's usually smaller, and in an alloy it also counts how the atoms share the space.", "Our own script averages the atoms' charges, and gives any maximum of the density on a bond between two like atoms of a non-metal or metalloid to those atoms.", "The remaining notes are on the crystal's structure and ground state.", "r²SCAN+rVV10 can choose the wrong magnetic order, or give one to a crystal that really has none."], "caution": "The crystal's structure or ground state is in some doubt; see the notes after the results.", "values": {"mean_charges_e": {"Na": 0.89, "Br": 0.33, "Cl": -0.26}, "charges_of_unlike_sites_e": {"Cl1": 0.01, "Cl2": -0.28, "Cl3": -0.51}, "mean_basin_volumes_Å3": {"Na": 9.5, "Br": 31.0, "Cl": 30.6}}, "structure": {"cell": {"a": 10.45, "b": 14.124, "c": 7.548, "beta": 99.31}, "sites": [["Na", "4e", 0, 0.0724, 0.25], ["Br", "8f", 0.2187, 0.3227, 0.2299], ["Cl", "8f", 0.0885, 0.4818, 0.4756], ["Cl", "8f", 0.083, 0.2237, 0.0509], ["Cl", "8f", 0.1443, 0.058, 0.5883]], "relaxed_in": "r²SCAN+rVV10", "starting_structure": "a calculated one from the Alexandria database"}, "ground_state": {"method": "r²SCAN+rVV10", "program": "our DFT code", "energy_above_hull_meV_per_atom": 86, "magnetic_order": "ferromagnetic", "kind_of_order_is_decided_in_this_method": false}, "notes_on_the_results": {"notes": ["The basins leave out 7% of the cell, where the density is under 0.001 electrons per bohr³.", "The remaining notes are on the crystal's structure and ground state.", "The magnetic order is undecided, since a rougher run with opposed spins, which are slight within the atomic spheres, ended near or below parallel spins and wasn't followed up.", "In r²SCAN+rVV10, a gap as narrow as this crystal's is often half the real one, or less."]}, "run_times": {"this_property": ["Our DFT code, r²SCAN+rVV10 single point with Bader charges (18 atoms, 200 k-points, spin-polarised): 83 s on 16 vCPUs (Intel Xeon)."]}}